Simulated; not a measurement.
{"formula": "YPt2Sn", "space_group": "P6_3/mmc", "property": "phonon-limited electrical resistivity", "method": {"name": "Harmonic phonons and their coupling to the electrons by linear response in r²SCAN, without spin–orbit coupling, and then the Boltzmann equation, whose result our own script scales to the converged plasma energy", "program": "dft", "known_error": "In our tests it gave 0.35 to 1.6 times the measured resistivities of 37 compounds, and typically 0.85 times."}, "notes": ["The mesh of phonons stands for a supercell 14 Å wide. The electrons' smearing of 0.4 eV, with which the phonons were calculated, can hide a weak charge-density wave. For the sums over the Fermi surface, the phonons and their coupling were interpolated onto a much denser mesh.", "The resistivity that is given without an axis is the inverse of the conductivity's mean over directions, the mean free path is a mean too, and the plasma energy a root mean square.", "The wire is a square one along the best of three directions at right angles, whose walls scatter every electron diffusely. Wires in other directions may differ: in our two tests on cubic metals, they gave up to 7% more in NiAl, and about twice as much in ReO₃.", "Spin–orbit coupling is left out, which may matter with Pt.", "In our tests on 20 superconductors, λ in r²SCAN was typically 1.5 times the value inferred from experiment."], "caution": "Some of these results are doubtful; see the notes after them.", "values": {"resistivity_300K_microohm_cm": 17, "resistivity_by_axis_300K_microohm_cm": {"a": 13, "c": 40}, "resistivity_rise_300K_percent_per_K": 0.35, "resistivity_77K_microohm_cm": 3.3, "resistivity_of_8nm_wire_along_best_of_three_axes_300K_microohm_cm": 25, "current_weighted_mean_free_path_300K_nm": 9.2, "drude_lifetime_300K_fs": 12, "electronic_thermal_conductivity_by_wiedemann_franz_300K_W_per_m_K": 43, "plasma_energy_eV": 4.8, "plasma_energy_by_axis_eV": {"a": 5.5, "c": 3.2}, "root_mean_square_fermi_speed_1e6_m_per_s": 0.65, "states_of_both_spins_at_fermi_level_per_eV_per_atom": 0.43, "electron_phonon_coupling_lambda": 0.32, "transport_electron_phonon_coupling": 0.34, "phonon_energy_below_which_half_of_the_transport_coupling_lies_meV": 11, "phonon_energy_below_which_half_of_the_resistivity_at_77K_lies_meV": 11}, "structure": {"cell": {"a": 4.526, "c": 9.097}, "sites": [["Y", "2c", "1/3", "2/3", 0.25], ["Pt", "4f", "1/3", "2/3", 0.5882], ["Sn", "2a", 0, 0, 0]], "relaxed_in": "r²SCAN", "starting_structure": "a calculated one from the Materials Project"}, "ground_state": {"method": "r²SCAN", "program": "dft", "energy_above_hull_meV_per_atom": 0, "magnetic_order": "none"}, "notes_on_the_results": {"notes": ["In μΩ cm, the resistivity is 1207 times the transport coupling, λ_tr, over the square of the plasma energy in eV, times 0.98 for how fully 300 K excites the phonons, and times 1.00 for the rest: the current favours the states that scatter least, and the bands change within kT of the Fermi level. The rise with temperature and the value at 77 K are by Ziman's formula, which at 77 K lay 10 to 80% above the full Boltzmann equation in our tests.", "The mean free path isn't scaled to the converged plasma energy, and its convergence with the mesh for the Fermi surface wasn't checked. With an eighth of the points on the mesh for the Fermi surface, the resistivity comes out within 1%, and the wire's differs by 2%. The full mesh's density of states is within 3% of the converged one. The phonons' own mesh wasn't refined. At q = (0.5, 0, 0) and q = (0.5, 0, 0.5) in the reciprocal axes of the cell that is given, where a distortion would double the primitive cell, the phonons are merely interpolated, so an instability there could be missed.", "The remaining notes are on the crystal's structure and ground state.", "Learned potentials relaxed some other structures of this formula and put them higher, and DFT didn't calculate them, so one may still be lower."]}, "run_times": {"this_property": ["r²SCAN single point, 2 runs (8 atoms): 7 s (75 k-points) and 12 s (726 k-points) on 4 vCPUs (AMD EPYC).", "r²SCAN relaxation (8 atoms, 256 k-points, 3 steps): 13 s on 4 vCPUs (AMD EPYC).", "r²SCAN DFPT electron–phonon coupling with its ground state, Boltzmann resistivity and Eliashberg equations (8 atoms, 144 k-points, 18-point q-mesh, 3,888-point fine k- and q-mesh): 37 min on 60 vCPUs (Intel Xeon).", "Together these used 37 vCPU-hours."]}}